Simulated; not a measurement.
{"formula": "Sc4MgAgIn2", "space_group": "R-3m", "property": "Bader charges", "method": {"name": "r²SCAN, with Bader's analysis of the density", "program": "our DFT code", "known_error": "In our tests on over 100 crystals, our DFT code's and VASP's mean charges of an element differed by 0.01 e in the median, and by about 0.3 e at most, in perchlorates, where our DFT code's match a calculation with all the electrons."}, "notes": ["Sites are numbered by element in the order of the structure's list, and are given only where an element's atoms differ by 0.05 e or more.", "A Bader charge is not an oxidation state: in a salt it's usually smaller, and in an alloy it also counts how the atoms share the space.", "Our own script averages the atoms' charges, and gives any maximum of the density on a bond between two like atoms of a non-metal or metalloid to those atoms.", "Electrons between the atoms, as in an electride, count as an atom's unless the density has a maximum there."], "caution": "The crystal's structure or ground state is in some doubt; see the notes after the results.", "values": {"mean_charges_e": {"Sc": 1.36, "Mg": 1.03, "Ag": -1.58, "In": -2.45}, "charges_of_unlike_sites_e": {"Sc1": 1.42, "Sc2": 1.31}, "mean_basin_volumes_Å3": {"Sc": 13.6, "Mg": 10.7, "Ag": 29.1, "In": 40.1}}, "structure": {"cell": {"a": 4.977, "c": 24.385}, "sites": [["Sc", "6c", 0, 0, 0.1292], ["Sc", "6c", 0, 0, 0.3802], ["Mg", "3a", 0, 0, 0], ["Ag", "3b", 0, 0, 0.5], ["In", "6c", 0, 0, 0.2548]], "relaxed_in": "r²SCAN", "starting_structure": "a calculated one from the Alexandria database"}, "ground_state": {"method": "r²SCAN", "program": "our DFT code", "energy_above_hull_meV_per_atom": 18, "magnetic_order": "ferromagnetic", "kind_of_order_is_decided_in_this_method": false}, "notes_on_the_results": {"notes": ["The remaining notes are on the crystal's structure and ground state.", "The magnetic order is undecided, since the lowest states are too close to rank with confidence. DFT often gives a metal weak moments that the real one lacks, so this one's may not be real."]}, "run_times": {"this_property": ["Our DFT code, r²SCAN single point with Bader charges (8 atoms, 500 k-points, spin-polarised): 1.9 min on 4 vCPUs (AMD EPYC)."]}}